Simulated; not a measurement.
{"formula": "LuFe2", "space_group": "Fd-3m", "property": "relaxed structure and ground state", "method": {"name": "r²SCAN", "program": "dft", "in_general": "The crystal is relaxed with density functional theory in a plane-wave PAW code, using r²SCAN, a meta-GGA functional, with spin. DFT starts from a learned potential's guess (PET-MAD or PET-OMat) where that lies near the starting structure, and from the starting structure too where the guess goes far. A few collinear magnetic orders are tried wherever a moment survives, and the relaxation keeps the starting symmetry unless such an order lowers it. All this is at 0 K, for perfectly ordered crystals, without zero-point energy, spin–orbit coupling, a Hubbard U or long-range dispersion forces.", "caveats": ["In our tests r²SCAN made most magnetic metals' net moments too large, a few by over half. A weak moment can be several times too large, and even a large one may not be real.", "r²SCAN puts the magnetic metals Cr, Fe and Co too low in energy beside many of their compounds, so one that has been made can seem unstable, most of all where that element is among its competing phases. In our tests, the formation energies of CoSb, Co₂P, Zr₂Co, HfCo₂, FeGe, FeSi and Cr₃Si lay about 0.1 to 0.2 eV per atom above measured ones, but those of Pt's alloys with Cr or Fe (CrPt₃, FePt, FePt₃ and Fe₃Pt) lay about as far below."]}, "notes": ["r²SCAN puts the magnetic metals Cr, Fe and Co too low in energy beside many of their compounds, so one that has been made can seem unstable, most of all where that element is among its competing phases. In our tests, the formation energies of CoSb, Co₂P, Zr₂Co, HfCo₂, FeGe, FeSi and Cr₃Si lay about 0.1 to 0.2 eV per atom above measured ones, but those of Pt's alloys with Cr or Fe (CrPt₃, FePt, FePt₃ and Fe₃Pt) lay about as far below.", "In our tests r²SCAN made most magnetic metals' net moments too large, a few by over half. A weak moment can be several times too large, and even a large one may not be real."], "structure": {"origin_choice": 2, "cell": {"a": 7.214}, "sites": [["Lu", "8a", 0.125, 0.125, 0.125], ["Fe", "16d", 0.5, 0.5, 0.5]], "relaxed_in": "r²SCAN", "starting_structure": "a calculated one from the Materials Project", "before_relaxation": {"space_group": "Fd-3m", "origin_choice": 2, "cell": {"a": 7.204}, "sites": [["Lu", "8a", 0.125, 0.125, 0.125], ["Fe", "16d", 0.5, 0.5, 0.5]]}}, "values": {"volume_Å3_per_atom": 15.64, "density_g_per_cm3": 10.14, "formation_energy_eV_per_atom": -0.057, "cohesive_energy_eV_per_atom": 4.61, "band_gap_eV": 0.0, "magnetic_order": "ferromagnetic", "net_spin_moment_μB_per_formula_unit": 3.72, "largest_atomic_spin_moment_μB": 2.51}, "notes_on_the_results": {"notes": ["Relaxed LuFe₂: space group Fd-3m, 6 atoms in the primitive cell, 15.64 Å³ per atom, 10.14 g/cm³", "Neighbours: Lu has 12 Fe at 2.99 Å and 4 Lu at 3.12 Å. Fe has 6 Fe at 2.55 Å and 6 Lu at 2.99 Å [icosahedron].", "Formation energy: −0.057 eV per atom, from hcp Lu (space group P6_3/mmc, ferromagnetic in r²SCAN, unlike the real metal; the moments lower it by about 25 meV per atom) and ferromagnetic bcc Fe (space group Im-3m).", "Cohesive energy: 4.61 eV per atom, from free atoms. The elements' own are Lu 4.33, Fe 4.67. The calculated values leave out spin–orbit coupling, which lowers the cohesive energy of this crystal by 0.09 eV per atom, to 4.52. That estimate has only the changes in the elements' own cohesive energies.", "Magnetism: ferromagnetic, with a net moment of 3.72 μB per formula unit (μ₀M = 0.925 T). The moments within atomic spheres, whose radii are about 0.4 of each atom's shortest bond and so grow with it, are Lu −0.47, Fe 2.51 μB. The opposed moments on Lu are too small to count in the order's name, and over 0.5 μB they would make it ferrimagnetic.", "This is the lowest state found from seven collinear starts. On the structure relaxed from parallel spins, rougher runs with fewer k-points give the states these energies in meV per Fe, by the share of Fe–Fe pairs that are opposed: parallel, 0; 1/4 at 2.55 Å and half at 4.42 Å, +113; 1/3 at 2.55 Å and 2/3 at 4.42 Å, +148; 2/3 at 2.55 Å and 1/3 at 4.42 Å, +295. With each relaxed and with the full k-points, the best other state lies 82 meV per Fe higher. The list leaves out further states, from +307 up.", "Band gap (r²SCAN): none, so it is a metal. The density of states at the Fermi level, averaged over about 0.1 eV, is 1.01 per eV per atom. Its spin polarisation is 74%, in favour of the minority spin."]}, "run_times": {"this_calculation": ["r²SCAN single point, 2 runs (6 atoms, spin-polarised): 6 s (7×7×7 k-mesh, light settings) and 14 s (5×5×5 k-mesh) on 4 vCPUs (AMD EPYC).", "r²SCAN relaxation (6 atoms, 432 k-points, spin-polarised, 7 steps): 13 s on 4 vCPUs (AMD EPYC).", "r²SCAN relaxation, 2 runs (12 atoms, spin-polarised): 31 s (242 k-points, 7 steps) and 36 s (192 k-points, 6 steps) on 16 vCPUs (AMD EPYC).", "r²SCAN single point, 9 runs: from 3 s (6 atoms, 7×7×7 k-mesh, light settings) to 23 s (12 atoms, 256 k-points, spin-polarised, light settings) on 4 vCPUs (AMD EPYC), summing to 1.7 min.", "r²SCAN single point (12 atoms, 500 k-points, spin-polarised): 17 s on 16 vCPUs (AMD EPYC).", "r²SCAN single point with band energies (6 atoms, 1,024 k-points, bands at 96 k-points, spin-polarised): 17 s on 4 vCPUs (AMD EPYC).", "Together these used 32 vCPU-minutes."]}}